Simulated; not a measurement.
{"formula": "BaTi8O16", "space_group": "P-1", "property": "altermagnetism and spin splitting", "method": {"name": "r²SCAN+U (U = 1.4 eV on Ti)", "program": "dft", "known_error": "Its classing of a given order agreed with a second analysis for all 137 antiferromagnets in our tests, so it is as sure as the calculated order and structure."}, "notes": ["The remaining notes are on the crystal's structure and ground state.", "r²SCAN+U can choose the wrong magnetic order, or give one to a crystal that really has none.", "A U can give moments to a compound with one d electron that really has none, as it does the metal SrVO₃, and VO₂, whose ions really pair."], "structure": {"cell": {"a": 5.961, "b": 7.241, "c": 7.427, "alpha": 89.74, "beta": 78.45, "gamma": 78.26}, "sites": [["Ba", "1a", 0, 0, 0], ["Ti", "2i", 0.0716, 0.5082, 0.1797], ["Ti", "2i", 0.17, 0.808, 0.5109], ["Ti", "2i", 0.3415, 0.1812, 0.4618], ["Ti", "2i", 0.4178, 0.4886, 0.8203], ["O", "2i", 0.0258, 0.2996, 0.6168], ["O", "2i", 0.1482, 0.0382, 0.3587], ["O", "2i", 0.1517, 0.6478, 0.7161], ["O", "2i", 0.1612, 0.3508, 0.9505], ["O", "2i", 0.3135, 0.6408, 0.0531], ["O", "2i", 0.3288, 0.3662, 0.2882], ["O", "2i", 0.3478, 0.9585, 0.6391], ["O", "2i", 0.4812, 0.6964, 0.3904]], "relaxed_in": "r²SCAN+U (U = 1.4 eV on Ti)", "starting_structure": "a calculated one from the Alexandria database"}, "values": {"is_altermagnet": false, "largest_spin_moment_within_a_sphere_μB": 0.56}, "ground_state": {"method": "r²SCAN+U", "program": "dft", "energy_above_hull_meV_per_atom": 3, "magnetic_order": "antiferromagnetic"}, "notes_on_the_results": {"notes": ["In the calculated order, spins are parallel out to 4.67 Å, and opposed in all of the Ti4–Ti4 pairs at 5.13 Å and in all at 5.96 Å. An element's sites are numbered as they come in the structure. The real crystal's pattern can be another.", "It isn't an altermagnet, since a translation takes one spin's atoms to the other's, which makes the two spins' bands the same at every k-point. None of the orders that were searched is one."]}}